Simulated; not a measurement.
{"property": "migration barrier of a dopant or an impurity", "host": "GaAs", "host_structure": "zinc-blende", "guest": "Cl", "defect": "interstitial Cl", "charge": 1, "unpaired_electrons": 0, "choice_of_charge": "A rough first look in r²SCAN tried the charges +1 and −1. This one was taken as the lowest of those over part of the gap. It needn't be the stable one at a given Fermi level.", "definition": "The highest point of the lowest path that was found on which the guest can travel without end in at least one direction, counted from the defect's lowest form (a form is a relaxed local minimum), at a fixed charge and spin. As for diffusion in equilibrium, the path needn't pass through that form, though a guest that starts there has to get out of it first. The guest may take a host atom's site while that atom stays beside it (within 3.3 Å for the lowest form, unless the path has a lower one, and about 4.7 Å on the way, or 0.3 Å more in the larger cell). It leaves out the energy to form the defect, and any trapping at others.", "method": "Plane-wave PAW DFT in our DFT code, on the host's r²SCAN lattice, with the supercell fixed and all atoms free. Forms were relaxed from many starts and joined by climbing-image elastic bands, in r²SCAN at 420 eV, in 64 sites with 2×2×2 k-points. The search then went on from its low forms and hops in 216 sites with one mean-value k-point. In all it took 51 relaxations and 31 bands in r²SCAN. r²SCAN's barrier is from single points on the deciding structures, at 520 eV with 2×2×2 k-points. HSE06's adds to each of those the change from r²SCAN to HSE06 in the 64-site cell, where both relaxed the forms and the bands. HSE06 had no search of its own. The barrier has no spin polarisation. Single points at 420 eV, with the searches' k-points, then tested the lowest form and the highest saddle against r²SCAN's triplet and, if that lay under 2.5 eV above, against a start with opposite spins. Warnings about magnetism can come from those. A charged cell has a uniform background, and no correction, which would nearly cancel in a barrier. There is no zero-point, thermal, spin–orbit or added dispersion term.", "known_errors": "Against measured barriers of interstitials, r²SCAN missed 13 in covalent semiconductors, mostly silicon, by 0.11 eV on average (at worst 0.75 too low); 5 of H, Li and He in TiO₂, SnO₂ and In₂O₃ by 0.42 eV on average (at worst 1.15 too low); and 10 loosely measured ones, most in nitrides, by 0.43 eV on average (at worst 1.15 too low). HSE06 did about as well. None was of a halogen or in HfO₂, ZrO₂ or Al₂O₃, and a measured barrier can include trapping or be along a harder direction. The search can miss a lower form or path. A second one, with other random starts and twice the effort, moved 3 of 97 barriers by over 0.1 eV. VASP, on the same structures, came within 0.02 eV of 18 r²SCAN barriers of closed-shell defects in hosts with a gap, on average, and 0.11 at worst.", "migration_barrier_eV": {"r2SCAN": 1.2, "HSE06": 1.23}, "r2SCAN_barrier_is_for_travel": "in all three dimensions", "directions": {"about": "These are r²SCAN's as relaxed, and those by extent count from form A. Directions and planes are in the conventional cell, and stand for their equivalents, which together may span more dimensions than one path does. All but the lowest had a lighter search, and so are upper bounds.", "r2SCAN_barriers_by_extent_of_travel_eV": {"in all three dimensions": 1.23}}, "path": {"about": "Structures and energies here are r²SCAN's as relaxed, before the final single points, and energies count from form A. A letter stands for all of a form's copies by symmetry, and a hop may be taken either way. Up to five of the lowest forms are listed, with those on the path. Other atoms than those named may lie well off their sites. A hop's end can differ from its form's energy, since with few k-points the copies do, and since nearly alike structures count as one form.", "forms": {"A": {"r2SCAN_energy_eV": 0.0, "is": "Cl between the sites. Nearest to the guest are 1 As at 2.24 Å and 1 Ga at 2.29 Å."}, "B": {"r2SCAN_energy_eV": 1.82, "is": "Cl between the sites. Nearest to the guest are 4 Ga at 2.47 to 2.50 Å and 6 As at 2.97 to 2.98 Å."}}, "hops": [{"hop": 1, "between": ["A", "A"], "largest_moves": "As by 1.4 Å and Cl by 1.4 Å", "r2SCAN_energies_along_it_eV": [0.04, 0.11, 0.2, 1.23, 0.46, 0.08, 0.11, 0.04], "is_the_highest": true}, {"hop": 2, "between": ["A", "A"], "largest_moves": "Ga by 1.3 Å and Cl by 1.1 Å", "r2SCAN_energies_along_it_eV": [0.04, 0.52, 1.19, 0.58, 0.11]}, {"hop": 3, "between": ["A", "A"], "largest_moves": "Cl by 1.5 Å", "r2SCAN_energies_along_it_eV": [0.04, 0.07, 0.11, 0.04, 0.0]}], "a_sequence_of_hops_that_repeats": [1, 2, 3], "at_the_highest_saddle": "Nearest to the guest are 1 As at 2.22 Å and 2 Ga at 2.49 Å."}, "r2SCAN_as_relaxed_by_sites_in_the_supercell_eV": {"64": 1.22, "216": 1.23, "64, for the larger cell's form and saddle": 1.22}, "structures": {"about": "The cells are the host's r²SCAN ones. The atoms are those within 4.5 Å of the guest, in Å from it, as r²SCAN relaxed them. The saddle needn't lie beside the lowest form.", "space_group": "F-43m (216)", "conventional_cell_ang": [[5.667, 0.0, 0.0], [0.0, 5.667, 0.0], [0.0, 0.0, 5.667]], "supercell_ang": [[0.0, 0.0, 17.001], [17.001, 0.0, 0.0], [0.0, 17.001, 0.0]], "lowest_form": ["Cl 0.00 0.00 0.00", "As 1.57 -1.55 0.40", "Ga -0.85 0.87 -1.94", "As -2.03 2.05 -0.12", "Ga -0.35 -2.67 1.56", "Ga 2.69 0.36 1.56", "As -1.77 -1.03 2.75", "As 1.04 1.79 2.74", "Ga -3.22 0.42 1.33", "Ga -0.40 3.25 1.32", "As -1.90 -1.01 -2.99", "As 1.03 1.92 -3.00", "Ga 2.56 -2.54 -1.59", "Ga -0.37 0.39 4.19", "As -1.77 -3.84 -0.05", "As 3.86 1.79 -0.05", "Ga -3.22 -2.40 -1.45", "Ga 2.43 3.24 -1.45"], "highest_saddle": ["Cl 0.00 0.00 0.00", "As 0.07 0.07 2.22", "Ga 1.80 -1.67 -0.43", "Ga -1.67 1.80 -0.43", "As 0.06 -2.89 -1.59", "As -2.89 0.06 -1.59", "As 3.01 0.08 -1.57", "As 0.08 3.01 -1.57", "Ga -1.36 -1.35 -2.94", "Ga 1.48 1.49 -2.93", "Ga -1.52 -1.51 3.00", "Ga 1.67 1.67 2.98", "As -2.77 -2.77 1.34", "As 2.90 -2.77 1.41", "As -2.77 2.90 1.41", "As 0.07 0.07 -4.32", "As 2.92 2.92 1.34", "Ga -1.33 -4.21 -0.05", "Ga -4.21 -1.33 -0.05"]}, "warnings_in_any_run_including_those_set_aside": {"cutoff_below_recommended": "The cutoff of 420 eV is below the recommended 500 eV.", "lost_moment": "An atom or the cell lost its initial magnetic moment.", "neb_end_point": "The first end point has a residual force of 0.0944 eV/Å, so the barrier from this end point is underestimated."}, "run_times": ["a first look at one charge, with several r²SCAN relaxations side by side, in our DFT code (65 atoms): 691 s on 16 vCPUs (AMD EPYC).", "a stretch of the search, which is many r²SCAN relaxations and elastic bands, in our DFT code, 2 runs (65 atoms): 3,652 to 6,018 s each on 16 vCPUs (AMD EPYC).", "r²SCAN single point, in our DFT code, 2 runs (65 atoms): 63 to 82 s each on 16 vCPUs (AMD EPYC).", "a stretch of the search, which is many r²SCAN relaxations and elastic bands, in our DFT code (217 atoms): 3,324 s on 32 vCPUs (AMD EPYC).", "r²SCAN single point, at the higher cutoff and on the finer mesh, in our DFT code, 3 runs (217 atoms): 487 to 720 s each on 16 vCPUs (AMD EPYC).", "relaxations in r²SCAN and then in HSE06, in our DFT code (65 atoms): 422 s on 16 vCPUs (AMD EPYC).", "elastic bands in r²SCAN and then in HSE06, with their ends' relaxations, in our DFT code, 2 runs (65 atoms): 1,301 to 1,774 s each on 16 vCPUs (AMD EPYC).", "HSE06 single point, in our DFT code (65 atoms): 264 s on 16 vCPUs (AMD EPYC).", "r²SCAN single points that test a closed shell against spin-polarised states, in our DFT code (217 atoms): 713 s on 32 vCPUs (AMD EPYC).", "r²SCAN and HSE06 single points that test a closed shell against spin-polarised states, in our DFT code, 2 runs (65 atoms): 1,186 to 1,764 s each on 16 vCPUs (AMD EPYC)."]}